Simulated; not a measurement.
{"formula": "Ba8Rh2Ag", "space_group": "C2/m", "property": "relaxed structure and formation energy", "method": {"name": "r²SCAN", "program": "dft", "known_error": "On alloys and other crystals with few anions or none in our tests, it missed measured formation enthalpies by 0.05 eV per atom and volumes by 1.5% on average. Its competing phases and elements may have used any of our builds. Put on one zero, their energies agreed within 0.13 meV per atom in nine of ten, but about one magnetic run in fifty ended in another state."}, "notes": ["A learned potential took the relaxation's first steps, and DFT finished it. No distortion of lower symmetry was looked for, except any that an order of spins or orbitals brings, so the crystal may be unstable against one.", "The hull is built from a list of measured and predicted phases of these elements, in the same method. Most of those were relaxed by a learned potential and then loosely by DFT, which in a few left the potential's cell as it was.", "In our tests the cohesive energies of 22 transition metals missed by 0.4 eV per atom on average, and a compound carries its elements' errors in proportion.", "The states at the Fermi level are averaged over about 0.1 eV.", "A label such as Ba1 counts that element's sites, in the structure's order.", "The formation energy is relative to bcc Ba, fcc Rh and fcc Ag.", "Our list of phases has no other structure of this formula, so none was compared."], "caution": "Some of these results are doubtful; see the notes after them.", "structure": {"cell": {"a": 17.161, "b": 8.048, "c": 7.614, "beta": 106.78}, "sites": [["Ba", "4i", 0.1791, 0, 0.3926], ["Ba", "4i", 0.4156, 0, 0.7158], ["Ba", "8j", 0.1369, 0.2439, 0.8589], ["Rh", "4i", 0.2694, 0, 0.7929], ["Ag", "2a", 0, 0, 0]], "relaxed_in": "r²SCAN", "before_relaxation": {"source": "a calculated one from the Alexandria database", "space_group": "C2/m", "cell": {"a": 17.747, "b": 7.97, "c": 7.553, "beta": 107.7}, "sites": [["Ba", "4i", 0.1859, 0, 0.3826], ["Ba", "4i", 0.4215, 0, 0.7218], ["Ba", "8j", 0.1377, 0.2447, 0.8501], ["Rh", "4i", 0.2718, 0, 0.808], ["Ag", "2a", 0, 0, 0]]}}, "values": {"formation_energy_eV_per_atom": -0.126, "energy_above_hull_meV_per_atom": 94, "cohesive_energy_eV_per_atom": 2.86, "band_gap_eV": 0.0, "states_at_fermi_level_per_eV_per_atom": 0.7, "unenhanced_sommerfeld_coefficient_mJ_per_K2_per_mol_of_atoms": 1.64, "density_g_per_cm3": 4.66, "volume_Å3_per_atom": 45.76, "magnetic_order": "ferromagnetic", "kind_of_order_is_decided_in_this_method": false, "net_moment_μB_per_formula_unit": 0.35, "dimensions_of_bonding": 3, "is_polar": false, "nearest_neighbours_Å": {"Ba–Rh": 2.74, "Ba–Ag": 3.46}, "neighbours": {"Ba1": "1 Rh at 2.99 Å and 1 Ag at 3.62 Å (Rh–Ba–Ag 155°)", "Ba2": "1 Rh at 2.74 Å", "Ba3": "2 Rh at 3.15 and 3.38 Å, 1 Ag at 3.46 Å and 2 Ba at 3.86 and 3.93 Å", "Rh": "6 Ba at 2.74 to 3.38 Å [trigonal prism]", "Ag": "6 Ba (4 at 3.46 and 2 at 3.62 Å)"}, "lowest_mixture_of_other_formulas": [{"formula": "Ba4Rh", "space_group": "P3_121", "share_of_atoms": 0.455, "formation_energy_eV_per_atom": -0.199, "structure_is_by_analogy": true}, {"formula": "Ba3Rh", "space_group": "C2/m", "share_of_atoms": 0.364, "formation_energy_eV_per_atom": -0.224, "structure_is_by_analogy": true}, {"formula": "BaAg", "space_group": "Pnma", "share_of_atoms": 0.182, "formation_energy_eV_per_atom": -0.267, "structure_is_from": "the Materials Project"}], "energy_above_that_mixture_meV_per_atom": 94}, "notes_on_the_results": {"notes": ["The magnetic order is undecided, since no order with opposed spins was tried. DFT often gives a metal weak moments that the real one lacks, so this one's may not be real."]}, "run_times": {"relaxation_and_ground_state": ["The learned potential PET-MAD, first guess at the structure, which DFT may not use (11 atoms): 11 s on 4 vCPUs (AMD EPYC).", "r²SCAN single point, 2 runs (11 atoms): 28 s (75 k-points, light settings) and 51 s (24 k-points, spin-polarised) on 4 vCPUs (Intel Xeon).", "r²SCAN single point, 2 runs (11 atoms, 75 k-points, spin-polarised, light settings): 12 to 32 s each on 16 vCPUs.", "r²SCAN relaxation, 4 runs (11 atoms): from 21 s (192 k-points, 2 steps) to 1.8 min (192 k-points, spin-polarised, 2 steps) on 16 vCPUs (Intel Xeon), summing to 4.4 min.", "r²SCAN single point with band energies (11 atoms, 192 k-points, bands at 157 k-points, spin-polarised): 2.5 min on 16 vCPUs (Intel Xeon).", "Together these used 2.1 vCPU-hours."]}}